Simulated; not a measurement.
{"formula": "ZnGaON", "space_group": "Pca2_1", "property": "point defect", "of": {"defect": "Si on Ga's site"}, "method": {"name": "HSE06 supercell at one k-point, with the atoms held where r²SCAN left them after a search in PBEsol, and corrected for its size", "program": "VASP 6.6.1, with our DFT code for the band gap and the permittivities, and pydefect 0.10.1 for the correction"}, "notes": ["Charges from +1 to −1 were calculated, in a supercell of 64 atoms whose images lie 10.0 Å apart. There, at one mean-value k-point, away from Γ, VASP relaxed ten defect structures with PBEsol, and then, with r²SCAN, the best at each charge that the defect held. A relaxation stops, often at its first step in the second functional, once it is predicted to gain under 4 meV more in the first or 8 meV in the second, and that gain is counted. One that runs out of steps may have up to 50 meV left. The size correction (after Kumagai and Oba) uses a static permittivity of 9.0 to 10.6 by axis.", "Only the nearest neighbours are listed, so longer bonds may be left out.", "The remaining notes are on the crystal's structure and ground state.", "The gap of an oxide of Zn, Cd, In or tetravalent Sn in r²SCAN is often half the real one."], "caution": "Some of these results are doubtful; see the notes after them.", "structure": {"cell": {"a": 5.561, "b": 6.41, "c": 5.206}, "sites": [["Zn", "4a", 0.0792, 0.1336, 0], ["Ga", "4a", 0.0876, 0.6168, 0.0008], ["O", "4a", 0.0735, 0.1325, 0.3904], ["N", "4a", 0.0905, 0.6184, 0.3694]], "relaxed_in": "r²SCAN", "starting_structure": "a calculated one from the Open Quantum Materials Database"}, "values": {"host_band_gap_eV": 2.68, "stable_charges": [1, 0], "further_charges_may_be_stable": true, "transition_levels": [{"charges": "+1/0", "above_valence_band_eV": 2.65, "below_conduction_band_eV": 0.03, "kind": "shallow donor"}]}, "ground_state": {"method": "r²SCAN", "program": "our DFT code", "energy_above_hull_meV_per_atom": 10, "magnetic_order": "none"}, "notes_on_the_results": {"notes": ["VASP then ran HSE06 on two of the defect's structures and on the perfect cell, with the atoms held. Those are the states that were stable in r²SCAN or might become so, and the hybrid hasn't tested any other charge. The valence-band top is the perfect cell's highest level, moved by r²SCAN's step from its k-point to the true top, and the gap of 2.7 eV is HSE06's by our DFT code.", "As the Fermi level rises through the gap, the defect's charge goes from +1 to 0. (+1/0) is shallow: no deeper state of its electron was found, and a hydrogen-like model with a calculated band mass of 0.2 free-electron masses binds it by roughly 0.029 eV. No negative state was found to be stable in the gap.", "Counting from the valence-band top, the study from r²SCAN's energies, in the same gap, has (+1/0) shallow, about 0.029 eV from the conduction-band bottom by a hydrogen-like model.", "At a charge of +1, it has 1 O at 1.70 Å and 3 N at 1.76 Å, where Ga had 3 N at 1.92 Å and 1 O at 1.93 Å.", "In HSE06 some of the charge is in a band at a charge of 0, so that state is left out.", "At a charge of −1 the extra electrons spread widely from each of the search's usual starting structures that settled in PBEsol, whose conduction band lies too low. So four distorted starting structures were relaxed again at a k-point where that band lies 0.93 eV higher. The lowest structure that kept those electrons localised gave no such state back at the usual k-point, with its atoms held. A DX centre isn't ruled out.", "These further numbers aren't settled. A state at a charge of 0 isn't counted, since some of the charge is in a band. If it is counted, then by HSE06's own states, at +1 and 0, (+1/0) lies 0.80 eV inside the conduction band. The energy of so spread an electron depends on the cell. At its one k-point, the perfect crystal's lowest empty level lies 1.25 eV above the conduction-band bottom, and the electron gains up to 0.18 eV by exchange with itself.", "A shallow level's depth isn't the hybrid's own, since the model takes its mass and permittivity from the study in r²SCAN. HSE06 often makes so wide a gap too narrow, by a few tenths of an eV or, in the widest, by over 2 eV, so levels may lie further from one edge or both than is given, and one just inside the true gap may be missed.", "The remaining notes are on the crystal's structure and ground state.", "The crystal lies 10 meV per atom above another structure of this formula, one from our own calculations in space group P3m1."], "on_the_method": {"known_error": "Twenty donors' levels were 0.13 eV from measured ones on average, but the eight deeper than 0.1 eV were 0.3 off and the worst 1.2."}}, "run_times": {"this_property": ["Our DFT code, r²SCAN single point (16 atoms, 48 k-points): 11 s on 4 vCPUs (AMD EPYC).", "Our DFT code, HSE06 single point (16 atoms, 54 k-points): 50 s on 16 vCPUs (AMD EPYC).", "Our DFT code, r²SCAN single point with band energies (16 atoms, 108 k-points, bands at 4 k-points): 19 s on 4 vCPUs (AMD EPYC).", "Our DFT code, r²SCAN DFPT Γ-point phonons, permittivity and Born charges with their ground state (16 atoms, 96 k-points, further k-points of its own for the field's response): 70 s on 16 vCPUs (AMD EPYC).", "pydefect, finite-size charge corrections, 11 runs: 2 to 4 s each on 4 vCPUs (AMD EPYC), summing to 30 s.", "Its runs, timed or not, include those on the perfect crystal, and the semilocal search for the defect's structures."]}}